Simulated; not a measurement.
{"material": "Mo₀.₂₅W₀.₇₅Se₂ on MoSeTe", "family": "stacked monolayers of transition-metal dichalcogenides", "design": {"first": "MoSeTe", "second": "Mo0.25W0.75Se2"}, "what": "The band offsets of one monolayer on another. The barrier for an electron is the second sheet's conduction edge less the first's, and for a hole the first's valence edge less the second's. Where a sheet's two faces are of different elements, the one named last faces the other sheet. A polar sheet's free structure may be given either way up. No sheet's stability was tested. Structures are Cartesian, in Å.", "method": "Each free sheet is relaxed in r²SCAN+rVV10 within its structure type, after a rough relaxation in PBEsol. Its band edges against the vacuum are HSE06's, with r²SCAN's shift by spin–orbit coupling. A slightly strained common cell, relaxed in r²SCAN+rVV10, adds the dipole that joining makes. It stands for a twisted or incommensurate stack, on which the spacing and binding depend. The sheets' mixing of states and screening of each other are left out, as are excitons, and an alloy is one ordered cell. All is in VASP, without spin polarisation.", "check_against_measurements": {"summary": "Five measured barriers for electrons, all between dichalcogenides of Mo, W or Pt, were missed by 0.07 eV on average, and the difference between two that share a sheet by 0.13 eV, against 0.29 for predicting no change. Three are differences of excitons' energies that neglect their binding, so are probably too small (Baranowski 2017, Catanzaro 2023, Zhao 2024), one is converted from a valence offset (Li 2021, with Goryca 2019's gaps), and the only one from tunnelling spectra was missed by 0.26 eV (Zhang 2025). No polar sheet, no sheet of Zr, Hf or Pd, and no gap or binding energy was checked.", "properties": {"barrier for electrons": {"bar": "missed, with only five measured junctions and four independent changes, where it asks for six of each (their error in a change was 0.13 eV, against 0.29 for predicting none)", "least_change_taken_as_resolved": "0.3 eV"}}, "failed": {"barrier for holes": "an error in a change of 1.12 eV, against a bar of 0.35 and 1.07 for predicting no change, mostly through three doubtful measurements among nine"}}, "caution": "Some of these results are doubtful; see the notes after them.", "first": {"name": "MoSeTe", "formula": "MoTeSe", "structure_type": "trigonal prisms, like MoS₂", "edges_against_the_facing_vacuum_eV": {"r2SCAN": {"valence": -4.926, "conduction": -3.547}, "HSE06": {"valence": -5.104, "conduction": -3.388}, "HSE06_with_spin_orbit_shift": {"valence": -4.988, "conduction": -3.395}}, "edges_in_this_cell's_zone": ["K", "K"], "gap_eV": 1.592, "least_direct_gap_eV": 1.592, "vacuum_rise_from_far_to_facing_side_eV": -0.82, "before_relaxing": {"symbols": ["Se", "Mo", "Te"], "cell": [[3.3536, 0.0, 0.0], [-1.6768, 2.904303, 0.0], [0.0, 0.0, 17.613473]], "positions": [[-0.0, 1.936202, 7.0], [0.0, 0.0, 8.674731], [-0.0, 1.936202, 10.613473]]}, "relaxed": {"symbols": ["Se", "Mo", "Te"], "cell": [[3.423682, 0.0, 0.0], [-1.711841, 2.964995, 0.0], [0.0, 0.0, 17.458476]], "positions": [[-0.0, 1.976664, 7.0], [-0.0, 0.0, 8.606471], [-0.0, 1.976664, 10.458476]]}}, "second": {"name": "Mo0.25W0.75Se2", "formula": "MoW3Se8", "structure_type": "trigonal prisms, with the metals ordered in a 2×2 cell", "edges_against_the_facing_vacuum_eV": {"r2SCAN": {"valence": -5.37, "conduction": -3.743}, "HSE06": {"valence": -5.562, "conduction": -3.591}, "HSE06_with_spin_orbit_shift": {"valence": -5.36, "conduction": -3.618}}, "edges_in_this_cell's_zone": ["K", "K"], "gap_eV": 1.741, "least_direct_gap_eV": 1.741, "vacuum_rise_from_far_to_facing_side_eV": -0.0, "before_relaxing": {"symbols": ["Se", "Mo", "Se", "Se", "W", "Se", "Se", "W", "Se", "Se", "W", "Se"], "cell": [[6.7072, 0.0, 0.0], [-3.3536, 5.808606, 0.0], [0.0, 0.0, 17.349461]], "positions": [[-0.0, 1.936202, 7.0], [0.0, 0.0, 8.674731], [-0.0, 1.936202, 10.349461], [-1.6768, 4.840505, 7.0], [-1.6768, 2.904303, 8.674731], [-1.6768, 4.840505, 10.349461], [3.3536, 1.936202, 7.0], [3.3536, 0.0, 8.674731], [3.3536, 1.936202, 10.349461], [1.6768, 4.840505, 7.0], [1.6768, 2.904303, 8.674731], [1.6768, 4.840505, 10.349461]]}, "relaxed": {"symbols": ["Se", "Mo", "Se", "Se", "W", "Se", "Se", "W", "Se", "Se", "W", "Se"], "cell": [[6.612208, 0.0, 0.0], [-3.306104, 5.72634, 0.0], [0.0, 0.0, 17.330514]], "positions": [[-0.0, 1.909514, 7.0], [-0.0, 0.0, 8.665257], [-0.0, 1.909514, 10.330514], [-1.652416, 4.771583, 7.0], [-1.647469, 2.866394, 8.665257], [-1.652416, 4.771583, 10.330514], [3.306104, 1.90878, 7.003111], [-0.0, 5.719893, 8.665257], [3.306104, 1.90878, 10.327403], [1.652416, 4.771583, 7.0], [1.647469, 2.866394, 8.665257], [1.652416, 4.771583, 10.330514]]}}, "alignment": "type II, with electrons in Mo₀.₂₅W₀.₇₅Se₂ and holes in MoSeTe, 1.42 eV apart", "barriers_from_first_into_second_eV": {"electron": -0.171, "hole": 0.32}, "stack": {"principal_strains": [[0.011, 0.011], [-0.0107, -0.0107]], "spacing_A": 3.745, "rigid_binding_meV_per_A2": 17.43, "rise_of_second_sheet_by_the_dipole_eV": 0.052, "before_relaxing": {"symbols": ["Se", "Mo", "Te", "Se", "Mo", "Te", "Se", "Mo", "Te", "Se", "Mo", "Te", "Se", "Mo", "Te", "Se", "Mo", "Te", "Se", "Mo", "Te", "Se", "Mo", "Te", "Se", "Mo", "Te", "Se", "Mo", "Te", "Se", "Mo", "Te", "Se", "Mo", "Te", "Se", "Mo", "Te", "Se", "Mo", "Te", "Se", "Mo", "Te", "Se", "Mo", "Te", "Se", "Mo", "Te", "Se", "Mo", "Te", "Se", "Mo", "Te", "Se", "Mo", "Te", "Se", "Mo", "Te", "Se", "Mo", "Te", "Se", "Mo", "Te", "Se", "Mo", "Te", "Se", "Mo", "Te", "Se", "Mo", "Se", "Se", "W", "Se", "Se", "W", "Se", "Se", "W", "Se", "Se", "Mo", "Se", "Se", "W", "Se", "Se", "W", "Se", "Se", "W", "Se", "Se", "Mo", "Se", "Se", "W", "Se", "Se", "W", "Se", "Se", "W", "Se", "Se", "Mo", "Se", "Se", "W", "Se", "Se", "W", "Se", "Se", "W", "Se", "Se", "Mo", "Se", "Se", "W", "Se", "Se", "W", "Se", "Se", "W", "Se", "Se", "Mo", "Se", "Se", "W", "Se", "Se", "W", "Se", "Se", "W", "Se", "Se", "Mo", "Se", "Se", "W", "Se", "Se", "W", "Se", "Se", "W", "Se"], "cell": [[17.307354, 0.0, 0.0], [-8.653677, 14.988607, 0.0], [0.0, 0.0, 24.21799]], "positions": [[-0.0, 1.998482, 7.0], [0.0, 0.0, 8.606471], [-0.0, 1.998482, 10.458476], [-1.730735, 4.996203, 7.0], [-1.730735, 2.997721, 8.606471], [-1.730735, 4.996203, 10.458476], [-3.461471, 7.993924, 7.0], [-3.461471, 5.995443, 8.606471], [-3.461471, 7.993924, 10.458476], [-5.192206, 10.991646, 7.0], [-5.192206, 8.993164, 8.606471], [-5.192206, 10.991646, 10.458476], [-6.922942, 13.989367, 7.0], [-6.922942, 11.990886, 8.606471], [-6.922942, 13.989367, 10.458476], [3.461471, 1.998482, 7.0], [3.461471, 0.0, 8.606471], [3.461471, 1.998482, 10.458476], [1.730735, 4.996203, 7.0], [1.730735, 2.997721, 8.606471], [1.730735, 4.996203, 10.458476], [-0.0, 7.993924, 7.0], [-0.0, 5.995443, 8.606471], [-0.0, 7.993924, 10.458476], [-1.730735, 10.991646, 7.0], [-1.730735, 8.993164, 8.606471], [-1.730735, 10.991646, 10.458476], [-3.461471, 13.989367, 7.0], [-3.461471, 11.990886, 8.606471], [-3.461471, 13.989367, 10.458476], [6.922942, 1.998482, 7.0], [6.922942, 0.0, 8.606471], [6.922942, 1.998482, 10.458476], [5.192206, 4.996203, 7.0], [5.192206, 2.997721, 8.606471], [5.192206, 4.996203, 10.458476], [3.461471, 7.993924, 7.0], [3.461471, 5.995443, 8.606471], [3.461471, 7.993924, 10.458476], [1.730735, 10.991646, 7.0], [1.730735, 8.993164, 8.606471], [1.730735, 10.991646, 10.458476], [-0.0, 13.989367, 7.0], [-0.0, 11.990886, 8.606471], [-0.0, 13.989367, 10.458476], [10.384413, 1.998482, 7.0], [10.384413, 0.0, 8.606471], [10.384413, 1.998482, 10.458476], [8.653677, 4.996203, 7.0], [8.653677, 2.997721, 8.606471], [8.653677, 4.996203, 10.458476], [6.922942, 7.993924, 7.0], [6.922942, 5.995443, 8.606471], [6.922942, 7.993924, 10.458476], [5.192206, 10.991646, 7.0], [5.192206, 8.993164, 8.606471], [5.192206, 10.991646, 10.458476], [3.461471, 13.989367, 7.0], [3.461471, 11.990886, 8.606471], [3.461471, 13.989367, 10.458476], [13.845883, 1.998482, 7.0], [13.845883, 0.0, 8.606471], [13.845883, 1.998482, 10.458476], [12.115148, 4.996203, 7.0], [12.115148, 2.997721, 8.606471], [12.115148, 4.996203, 10.458476], [10.384413, 7.993924, 7.0], [10.384413, 5.995443, 8.606471], [10.384413, 7.993924, 10.458476], [8.653677, 10.991646, 7.0], [8.653677, 8.993164, 8.606471], [8.653677, 10.991646, 10.458476], [6.922942, 13.989367, 7.0], [6.922942, 11.990886, 8.606471], [6.922942, 13.989367, 10.458476], [9.581559, 6.949874, 17.21799], [10.199917, 8.734918, 15.552733], [9.581559, 6.949874, 13.887476], [10.199441, 3.739265, 17.21799], [10.811773, 5.521868, 15.552733], [10.199441, 3.739265, 13.887476], [6.491198, 8.021175, 17.214879], [8.347645, 3.387871, 15.552733], [6.491198, 8.021175, 13.890587], [7.110031, 4.809468, 17.21799], [7.731613, 6.588867, 15.552733], [7.110031, 4.809468, 13.887476], [10.817799, 0.526185, 17.21799], [11.436156, 2.31123, 15.552733], [10.817799, 0.526185, 13.887476], [2.782003, 12.304183, 17.21799], [3.394336, 14.086786, 15.552733], [2.782003, 12.304183, 13.887476], [7.727438, 1.597486, 17.214879], [0.930207, 11.952789, 15.552733], [7.727438, 1.597486, 13.890587], [-0.307406, 13.374386, 17.21799], [0.314175, 15.153785, 15.552733], [-0.307406, 13.374386, 13.887476], [3.400361, 9.091104, 17.21799], [4.018719, 10.876148, 15.552733], [3.400361, 9.091104, 13.887476], [4.018243, 5.880495, 17.21799], [4.630575, 7.663098, 15.552733], [4.018243, 5.880495, 13.887476], [0.31, 10.162405, 17.214879], [2.166447, 5.529101, 15.552733], [0.31, 10.162405, 13.890587], [0.928833, 6.950697, 17.21799], [1.550415, 8.730096, 15.552733], [0.928833, 6.950697, 13.887476], [4.636601, 2.667415, 17.21799], [5.254958, 4.452459, 15.552733], [4.636601, 2.667415, 13.887476], [-3.399195, 14.445413, 17.21799], [5.866815, 1.239409, 15.552733], [-3.399195, 14.445413, 13.887476], [1.54624, 3.738716, 17.214879], [-5.250991, 14.094019, 15.552733], [1.54624, 3.738716, 13.890587], [2.165073, 0.527009, 17.21799], [2.786654, 2.306408, 15.552733], [2.165073, 0.527009, 13.887476], [-2.780837, 11.232333, 17.21799], [-2.162479, 13.017377, 15.552733], [-2.780837, 11.232333, 13.887476], [-2.162955, 8.021724, 17.21799], [-1.550623, 9.804327, 15.552733], [-2.162955, 8.021724, 13.887476], [-5.871198, 12.303634, 17.214879], [-4.014751, 7.67033, 15.552733], [-5.871198, 12.303634, 13.890587], [12.054989, 9.091927, 17.21799], [-4.630783, 10.871326, 15.552733], [12.054989, 9.091927, 13.887476], [-1.544597, 4.808645, 17.21799], [-0.92624, 6.593689, 15.552733], [-1.544597, 4.808645, 13.887476], [16.380639, 1.598035, 17.21799], [-0.314383, 3.380638, 15.552733], [16.380639, 1.598035, 13.887476], [12.672396, 5.879945, 17.214879], [14.528843, 1.246642, 15.552733], [12.672396, 5.879945, 13.890587], [13.291229, 2.668238, 17.21799], [13.912811, 4.447637, 15.552733], [13.291229, 2.668238, 13.887476], [8.34532, 13.373563, 17.21799], [0.31, 0.17, 15.552733], [8.34532, 13.373563, 13.887476], [8.963201, 10.162954, 17.21799], [9.575534, 11.945557, 15.552733], [8.963201, 10.162954, 13.887476], [5.254958, 14.444864, 17.214879], [7.111405, 9.81156, 15.552733], [5.254958, 14.444864, 13.890587], [5.873791, 11.233156, 17.21799], [6.495373, 13.012556, 15.552733], [5.873791, 11.233156, 13.887476]]}, "relaxed": {"symbols": ["Se", "Mo", "Te", "Se", "Mo", "Te", "Se", "Mo", "Te", "Se", "Mo", "Te", "Se", "Mo", "Te", "Se", "Mo", "Te", "Se", "Mo", "Te", "Se", "Mo", "Te", "Se", "Mo", "Te", "Se", "Mo", "Te", "Se", "Mo", "Te", "Se", "Mo", "Te", "Se", "Mo", "Te", "Se", "Mo", "Te", "Se", "Mo", "Te", "Se", "Mo", "Te", "Se", "Mo", "Te", "Se", "Mo", "Te", "Se", "Mo", "Te", "Se", "Mo", "Te", "Se", "Mo", "Te", "Se", "Mo", "Te", "Se", "Mo", "Te", "Se", "Mo", "Te", "Se", "Mo", "Te", "Se", "Mo", "Se", "Se", "W", "Se", "Se", "W", "Se", "Se", "W", "Se", "Se", "Mo", "Se", "Se", "W", "Se", "Se", "W", "Se", "Se", "W", "Se", "Se", "Mo", "Se", "Se", "W", "Se", "Se", "W", "Se", "Se", "W", "Se", "Se", "Mo", "Se", "Se", "W", "Se", "Se", "W", "Se", "Se", "W", "Se", "Se", "Mo", "Se", "Se", "W", "Se", "Se", "W", "Se", "Se", "W", "Se", "Se", "Mo", "Se", "Se", "W", "Se", "Se", "W", "Se", "Se", "W", "Se", "Se", "Mo", "Se", "Se", "W", "Se", "Se", "W", "Se", "Se", "W", "Se"], "cell": [[17.307354, 0.0, 0.0], [-8.653677, 14.988607, 0.0], [0.0, 0.0, 24.536778]], "positions": [[0.000155, 1.998215, 7.000255], [0.000144, -0.000301, 8.596567], [0.003856, 2.001191, 10.433163], [-1.730774, 4.996357, 7.0], [-1.729908, 2.997065, 8.59409], [-1.732502, 4.997695, 10.427395], [-3.4615, 7.993861, 7.00034], [13.843954, 5.995771, 8.594336], [-3.465535, 7.993866, 10.436265], [-5.192239, 10.991786, 7.000352], [-5.192329, 8.993501, 8.594695], [-5.190382, 10.989317, 10.437039], [-6.923167, 13.989426, 7.000403], [10.385264, 11.991266, 8.595808], [-6.922941, 13.987834, 10.436329], [3.46112, 1.998281, 7.000358], [3.460188, -0.000177, 8.595376], [3.45937, 1.998531, 10.436341], [1.730715, 4.996516, 7.000313], [1.731231, 2.998973, 8.594988], [1.732241, 4.999031, 10.43592], [0.0001, 7.994198, 7.000372], [0.000659, 5.996853, 8.594936], [-0.00214, 7.995232, 10.435656], [-1.730351, 10.991368, 7.000281], [-1.731275, 8.992555, 8.595739], [-1.72779, 10.99085, 10.433851], [-3.461677, 13.989237, 7.000054], [-3.46086, 11.988951, 8.594453], [-3.461671, 13.985564, 10.428597], [6.922991, 1.998712, 7.000232], [6.922703, 0.000656, 8.593998], [6.917958, 2.000138, 10.432406], [5.192431, 4.996067, 7.000349], [5.19064, 2.997719, 8.594813], [5.192582, 4.994228, 10.43696], [3.461218, 7.993974, 7.00033], [3.462336, 5.994667, 8.594889], [3.462457, 7.989206, 10.434248], [1.730491, 10.991376, 7.000395], [1.730599, 8.993092, 8.596602], [1.731667, 10.99242, 10.436314], [7.6e-05, 13.989503, 7.000151], [0.000924, 11.991099, 8.595363], [0.002442, 13.993831, 10.430742], [10.384329, 1.998897, 7.000368], [10.385696, 0.001219, 8.594735], [10.384709, 1.998203, 10.436181], [8.653846, 4.996031, 7.000461], [8.653668, 2.998159, 8.596344], [8.654771, 4.996984, 10.436588], [6.923128, 7.993764, 7.000068], [6.923582, 5.993999, 8.595278], [6.926277, 7.99388, 10.428449], [5.191891, 10.991569, 7.000136], [5.191642, 8.992283, 8.594253], [5.187612, 10.990502, 10.430895], [3.461399, 13.989367, 7.000375], [3.459972, 11.991533, 8.594992], [3.461314, 13.989958, 10.438314], [13.845995, 1.998326, 7.0002], [13.845902, -0.00137, 8.594814], [13.848901, 1.994337, 10.432455], [12.11466, 4.996031, 7.000276], [12.115298, 2.996675, 8.595387], [12.113635, 4.993096, 10.433486], [10.384292, 7.993842, 7.000328], [10.384017, 5.995926, 8.596128], [10.386421, 7.997418, 10.435922], [8.653714, 10.992104, 7.000243], [8.654929, 8.994434, 8.594372], [8.652115, 10.995259, 10.432381], [6.923249, 13.98931, 7.000371], [6.921804, 11.991555, 8.594947], [6.920868, 13.989547, 10.436265], [9.582673, 6.951181, 17.535688], [10.200765, 8.73315, 15.85712], [9.581006, 6.949085, 14.176649], [10.199821, 3.737718, 17.535358], [10.812104, 5.52135, 15.856928], [10.200745, 3.73869, 14.175133], [6.491601, 8.020504, 17.533314], [8.348096, 3.388353, 15.856337], [6.488028, 8.021776, 14.187829], [7.108608, 4.808898, 17.535214], [7.731401, 6.588263, 15.857921], [7.107006, 4.809948, 14.175731], [10.818942, 0.526566, 17.535038], [11.434478, 2.31087, 15.856749], [10.818304, 0.524381, 14.174695], [2.782516, 12.303054, 17.535202], [3.39497, 14.086344, 15.856292], [2.784811, 12.304316, 14.174498], [7.727794, 1.598026, 17.532613], [0.931281, 11.95105, 15.856899], [7.730858, 1.594824, 14.183878], [-0.308068, 13.373704, 17.535884], [8.968982, 0.163838, 15.857461], [-0.310727, 13.370419, 14.182286], [3.40022, 9.092848, 17.535732], [4.019536, 10.877273, 15.857578], [3.401309, 9.095728, 14.178519], [4.018927, 5.879731, 17.535149], [4.628892, 7.663494, 15.857679], [4.01601, 5.880457, 14.17461], [0.309533, 10.162331, 17.531914], [2.166208, 5.527834, 15.85717], [0.30845, 10.162151, 14.179309], [0.928691, 6.951486, 17.535513], [1.550364, 8.73077, 15.856271], [0.929532, 6.947714, 14.176441], [4.636564, 2.669165, 17.535316], [5.254461, 4.453622, 15.856408], [4.639353, 2.670816, 14.175907], [-3.398138, 14.445738, 17.536554], [5.868007, 1.241877, 15.859056], [-3.397746, 14.447939, 14.184367], [1.546289, 3.737871, 17.532438], [-5.251729, 14.09439, 15.857436], [1.546319, 3.735212, 14.17997], [2.164608, 0.526528, 17.535177], [2.787576, 2.306843, 15.856729], [2.164947, 0.528784, 14.175981], [-2.781138, 11.23259, 17.535794], [-2.163616, 13.016973, 15.859628], [-2.785047, 11.234679, 14.178293], [-2.161133, 8.020873, 17.535332], [-1.551002, 9.805158, 15.856686], [-2.160184, 8.021646, 14.176722], [-5.872071, 12.303549, 17.532097], [-4.013297, 7.671905, 15.856726], [-5.871765, 12.304348, 14.179362], [12.053693, 9.091964, 17.535207], [-4.632612, 10.871306, 15.857071], [12.054394, 9.091062, 14.173176], [-1.544375, 4.809472, 17.536778], [-0.924795, 6.594093, 15.858224], [-1.542599, 4.808433, 14.185801], [16.380837, 1.596939, 17.536208], [-0.313865, 3.378641, 15.859579], [16.377283, 1.595965, 14.179706], [12.6725, 5.880528, 17.532279], [14.526946, 1.24697, 15.858011], [12.674935, 5.883624, 14.182362], [13.288969, 2.668036, 17.535793], [13.912237, 4.448406, 15.85931], [13.286855, 2.670748, 14.180901], [8.34621, 13.374713, 17.535163], [0.310156, 0.169813, 15.856282], [8.346411, 13.37368, 14.175901], [8.964029, 10.161722, 17.535856], [9.575524, 11.944583, 15.856579], [8.965189, 10.157065, 14.180583], [5.255477, 14.445411, 17.531966], [7.112117, 9.811289, 15.859865], [5.253876, 14.446202, 14.177634], [5.872755, 11.23274, 17.5362], [6.496326, 13.013843, 15.857253], [5.876623, 11.23454, 14.181715]]}}, "notes_on_the_results": {"warnings": ["One barrier is too near zero for this method to settle the type of alignment."]}, "run_times": ["r²SCAN+rVV10 relaxation of a free sheet in VASP, on 9×9 k-points (3 atoms): 276 s on 16 vCPUs (Intel Xeon).", "r²SCAN and HSE06 bands of a free sheet in VASP, on 18×18 k-points (3 atoms): 312 s on 16 vCPUs (Intel Xeon).", "r²SCAN bands of a free sheet with spin–orbit coupling in VASP, on 36×36 k-points (3 atoms): 416 s on 16 vCPUs (Intel Xeon).", "r²SCAN+rVV10 relaxation of a free sheet in VASP, on 5×5 k-points (12 atoms): 1,247 s on 16 vCPUs (Intel Xeon).", "r²SCAN and HSE06 bands of a free sheet in VASP, on 6×6 k-points (12 atoms): 261 s on 60 vCPUs (Intel Xeon).", "r²SCAN bands of a free sheet with spin–orbit coupling in VASP, on 6×6 k-points (12 atoms): 199 s on 60 vCPUs (Intel Xeon).", "r²SCAN+rVV10 search for the stack's spacing in VASP, on 2×2 k-points (159 atoms): 8,622 s on 60 vCPUs (Intel Xeon).", "r²SCAN+rVV10 relaxation of the stack in VASP, on 2×2 k-points (159 atoms): 6,095 s on 60 vCPUs (Intel Xeon).", "r²SCAN+rVV10 energy and dipole of the stack in VASP, on 2×2 k-points (159 atoms): 3,517 s on 60 vCPUs (Intel Xeon).", "r²SCAN+rVV10 energy and dipole of the stack's lower sheet in VASP, on 2×2 k-points (75 atoms): 1,301 s on 60 vCPUs (Intel Xeon).", "r²SCAN+rVV10 energy and dipole of the stack's upper sheet in VASP, on 2×2 k-points (84 atoms): 2,333 s on 60 vCPUs (Intel Xeon)."]}